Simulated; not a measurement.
{"formula": "Ba2CuTeO6", "space_group": "C2/m", "property": "relaxed structure and ground state", "method": {"name": "PBE", "program": "dft", "in_general": "The crystal is relaxed with density functional theory in a plane-wave PAW code, using PBE, a GGA functional, with spin. DFT starts from a learned potential's guess (PET-MAD or PET-OMat) where that lies near the starting structure, and from the starting structure too where the guess goes far. A few collinear magnetic orders are tried wherever a moment survives, and the relaxation keeps the starting symmetry unless such an order lowers it. All this is at 0 K, for perfectly ordered crystals, without zero-point energy, spin–orbit coupling, a Hubbard U or long-range dispersion forces."}, "structure": {"cell": {"a": 10.758, "b": 5.716, "c": 10.238, "beta": 105.66}, "sites": [["Ba", "4i", 0.1351, 0, 0.3927], ["Ba", "4i", 0.2796, 0, 0.8535], ["Cu", "4i", 0.4168, 0, 0.2132], ["Te", "2a", 0, 0, 0], ["Te", "2d", 0, 0.5, 0.5], ["O", "4i", 0.1546, 0, 0.1492], ["O", "4i", 0.3588, 0, 0.5875], ["O", "8j", 0.0862, 0.2464, 0.9168], ["O", "8j", 0.0893, 0.2689, 0.6351]], "relaxed_in": "PBE", "starting_structure": "a calculated one from the Open Quantum Materials Database", "before_relaxation": {"space_group": "C2/m", "cell": {"a": 10.242, "b": 5.714, "c": 10.159, "beta": 108.12}, "sites": [["Ba", "4i", 0.1287, 0, 0.3735], ["Ba", "4i", 0.2848, 0, 0.8555], ["Cu", "4i", 0.4066, 0, 0.2169], ["Te", "2a", 0, 0, 0], ["Te", "2d", 0, 0.5, 0.5], ["O", "4i", 0.1859, 0, 0.1251], ["O", "4i", 0.3626, 0, 0.5949], ["O", "8j", 0.0502, 0.2431, 0.8876], ["O", "8j", 0.1046, 0.2678, 0.6326]]}}, "values": {"volume_Å3_per_atom": 15.16, "density_g_per_cm3": 6.16, "formation_energy_eV_per_atom": -1.754, "band_gap_eV": 0.74, "least_direct_gap_eV": 0.86, "magnetic_order": "antiferromagnetic", "net_spin_moment_μB_per_formula_unit": 0.0, "largest_atomic_spin_moment_μB": 0.53}, "notes_on_the_results": {"notes": ["Relaxed Ba₂CuTeO₆: space group C2/m, 20 atoms in the primitive cell, 15.16 Å³ per atom, 6.16 g/cm³", "Neighbours: Ba1 has 8 O at 2.56 to 3.07 Å [2 more O at 3.33 Å]. Ba2 has 9 O at 2.73 to 3.07 Å [2 more O at 3.50 Å]. Cu has 6 O (4 at 1.96 to 2.05 and 2 at 2.71 to 2.72 Å). Te1 and Te2 have 6 O at 1.93 to 2.00 Å [TeO₆ octahedron, angles 84 to 96°]. O1 has 1 Te at 1.93 Å, 3 Ba (1 at 2.56 and 2 at 2.95 Å) and 1 Cu at 2.72 Å. O2 has 1 Te at 1.96 Å, 4 Ba (1 at 2.68, 2 at 2.86 and 1 at 3.07 Å) and 1 Cu at 2.71 Å. O3 has 1 Cu at 1.96 Å, 1 Te at 2.00 Å (Cu–O–Te 152°) and 2 Ba at 2.73 and 2.81 Å. O4 has 1 Te at 1.97 Å, 1 Cu at 2.05 Å (Te–O–Cu 89°) and 3 Ba (1 at 2.81, 1 at 3.01 and 1 at 3.07 Å). The shortest Cu–Te distance is 2.83 Å and Ba–Cu 3.51 Å.", "DFT ends in this structure both from the starting structure and from a learned potential's guess.", "Formation energy: −1.754 eV per atom, from bcc Ba (space group Im-3m), fcc Cu (space group Fm-3m), trigonal Te (space group P3_121) and O₂ molecules.", "Magnetism: antiferromagnetic, with no net moment. Spins are opposed in all of the Cu–Cu pairs at 5.14 Å and in half at 5.63 Å. The moments within atomic spheres, whose radii are about 0.4 of each atom's shortest bond and so grow with it, are Cu ±0.53, O3 ±0.05, O4 ±0.09 μB.", "This is the lowest state found from 13 collinear starts. On the structure relaxed from parallel spins, rougher runs with fewer k-points give the states these energies in meV per Cu, by the share of Cu–Cu pairs that are opposed: this order (all at 5.12 Å, 2/3 at 5.65 Å and all at 5.72 Å), −22; none at 5.12 Å, 2/3 at 5.65 Å and all at 5.72 Å, −22; all at 5.12 Å, 1/3 at 5.65 Å and all at 5.72 Å, −15.7; none at 5.12 Å, 1/3 at 5.65 Å and all at 5.72 Å, −14.0; parallel, 0. With each relaxed and with the full k-points, this state lies 23 meV per Cu below parallel spins. The list leaves out further states, from −9.4 up.", "Band gap (PBE): 0.74 eV, indirect. The least direct gap is 0.86 eV. That is in the zone of the magnetic cell, which is twice as large as the crystal's primitive cell and folds its bands."]}, "run_times": {"this_calculation": ["PBE single point, 10 runs (20 atoms): from 8 s (50 k-points, light settings) to 21 s (50 k-points, spin-polarised, light settings) on 4 vCPUs (AMD EPYC), summing to 2.3 min.", "PBE single point, 15 runs (spin-polarised): from 8 s (40 atoms, 25 k-points, light settings) to 82 s (40 atoms, 96 k-points) on 16 vCPUs, summing to 5.0 min.", "PBE relaxation, 4 runs (spin-polarised): from 7 s (20 atoms, 32 k-points, 2 steps) to 73 s (20 atoms, 64 k-points, 8 steps) on 16 vCPUs, summing to 2.1 min.", "PBE single point with band energies, 2 runs (40 atoms, 96 k-points, spin-polarised): 47 s (bands at 51 k-points) and 79 s (bands at 101 k-points) on 16 vCPUs (AMD EPYC).", "Together these used 2.6 vCPU-hours."]}}